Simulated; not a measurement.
{"series": "added HX (3.1 per nm², or 1/2 for each (1×1) cell of the unreconstructed face), on bare Ge(100), with buckled dimers (p(2×2))", "what_changes": "the halogen X", "about": "These values are gathered from the members' own records, and the series may have further members that aren't given here. A pair of members is compared in the methods that have both. The methods disagree on it if two put it in opposite orders, each by more than any stated margin, and it's otherwise too close to tell if one is within that margin. Signs are counted likewise. A percentage is null where the mean size is within the margin. Agreement between methods doesn't show that they're right.", "quantities": [{"quantity": "the mean energy of HX(g) → HX(surface, split or whole), in eV", "methods_and_checks": ["r²SCAN+rVV10, on the lowest structures that a search on learned potentials and DFT's relaxations found. A mean or a change counts from the starting surface. RPBE, rev-vdW-DF2 and HSE06 are single points on the r²SCAN+rVV10 structures and lattice, and of those only rev-vdW-DF2 has dispersion. The cell keeps the untreated lattice, so a modified layer can be strained. Energies have no zero-point, thermal or spin–orbit terms, and none is a barrier. Against measurements, r²SCAN+rVV10 overbound atoms on metals by a mean 12% of their bonds (28% for halogens), where RPBE erred by 5%, and its shifts of levels were off by 38%. Both missed our marks. No binding energy was checked on a semiconductor."], "members": [{"member": "F", "note": "The added atoms lie on the surface, and break none of its back bonds. Still whole: 0 of the 4 HF.", "r²SCAN+rVV10": -1.69, "RPBE": -1.05, "rev-vdW-DF2": -1.27, "HSE06": -1.47}, {"member": "Cl", "note": "The added atoms lie on the surface, and break none of its back bonds. Still whole: 0 of the 4 HCl.", "r²SCAN+rVV10": -2.0, "RPBE": -1.3, "rev-vdW-DF2": -1.6, "HSE06": -1.79}, {"member": "Br", "note": "The added atoms lie on the surface, and break none of its back bonds. Still whole: 0 of the 4 HBr.", "r²SCAN+rVV10": -2.19, "RPBE": -1.45, "rev-vdW-DF2": -1.78, "HSE06": -1.96}], "agreement": {"margin": 0.03, "all methods": {"on_each_member's_sign": {"agree": 3, "disagree": 0}, "on_each_pair's_order": {"agree": 3, "disagree": 0}}, "RPBE against r²SCAN+rVV10": {"on_each_member's_sign": {"agree": 3, "disagree": 0}, "on_each_pair's_order": {"agree": 3, "disagree": 0}, "mean_difference": 0.693, "mean_absolute_difference_as_percent_of_the_mean_size": 35.4, "mean_absolute_difference_in_changes_between_members_as_percent_of_their_mean_size": 20.0}, "rev-vdW-DF2 against r²SCAN+rVV10": {"on_each_member's_sign": {"agree": 3, "disagree": 0}, "on_each_pair's_order": {"agree": 3, "disagree": 0}, "mean_difference": 0.41, "mean_absolute_difference_as_percent_of_the_mean_size": 20.9, "mean_absolute_difference_in_changes_between_members_as_percent_of_their_mean_size": 4.0}, "HSE06 against r²SCAN+rVV10": {"on_each_member's_sign": {"agree": 3, "disagree": 0}, "on_each_pair's_order": {"agree": 3, "disagree": 0}, "mean_difference": 0.22, "mean_absolute_difference_as_percent_of_the_mean_size": 11.2, "mean_absolute_difference_in_changes_between_members_as_percent_of_their_mean_size": 4.0}}}, {"quantity": "the rise of the vacuum level over the slab's inside, in eV", "methods_and_checks": ["r²SCAN+rVV10, on the lowest structures that a search on learned potentials and DFT's relaxations found. A mean or a change counts from the starting surface. RPBE, rev-vdW-DF2 and HSE06 are single points on the r²SCAN+rVV10 structures and lattice, and of those only rev-vdW-DF2 has dispersion. The cell keeps the untreated lattice, so a modified layer can be strained. Energies have no zero-point, thermal or spin–orbit terms, and none is a barrier. Against measurements, r²SCAN+rVV10 overbound atoms on metals by a mean 12% of their bonds (28% for halogens), where RPBE erred by 5%, and its shifts of levels were off by 38%. Both missed our marks. No binding energy was checked on a semiconductor."], "members": [{"member": "F", "r²SCAN+rVV10": 0.98, "RPBE": 1.04, "rev-vdW-DF2": 1.07, "HSE06": 1.1}, {"member": "Cl", "r²SCAN+rVV10": 0.84, "RPBE": 0.93, "rev-vdW-DF2": 0.92, "HSE06": 0.95}, {"member": "Br", "r²SCAN+rVV10": 0.73, "RPBE": 0.8, "rev-vdW-DF2": 0.79, "HSE06": 0.83}], "agreement": {"margin": 0.03, "all methods": {"on_each_member's_sign": {"agree": 3, "disagree": 0}, "on_each_pair's_order": {"agree": 3, "disagree": 0}}, "RPBE against r²SCAN+rVV10": {"on_each_member's_sign": {"agree": 3, "disagree": 0}, "on_each_pair's_order": {"agree": 3, "disagree": 0}, "mean_difference": 0.0733, "mean_absolute_difference_as_percent_of_the_mean_size": 8.6, "mean_absolute_difference_in_changes_between_members_as_percent_of_their_mean_size": 12.0}, "rev-vdW-DF2 against r²SCAN+rVV10": {"on_each_member's_sign": {"agree": 3, "disagree": 0}, "on_each_pair's_order": {"agree": 3, "disagree": 0}, "mean_difference": 0.0767, "mean_absolute_difference_as_percent_of_the_mean_size": 9.0, "mean_absolute_difference_in_changes_between_members_as_percent_of_their_mean_size": 12.0}, "HSE06 against r²SCAN+rVV10": {"on_each_member's_sign": {"agree": 3, "disagree": 0}, "on_each_pair's_order": {"agree": 3, "disagree": 0}, "mean_difference": 0.11, "mean_absolute_difference_as_percent_of_the_mean_size": 12.9, "mean_absolute_difference_in_changes_between_members_as_percent_of_their_mean_size": 8.0}}}, {"quantity": "the energy to take off GeX(g), in eV", "methods_and_checks": ["r²SCAN+rVV10. Each value is one local removal from the lowest structure that a search found, with ligands from within 5 Å. What stays behind was only relaxed, so a value is an upper bound, and can jump by several eV between members with the atom that was within reach and how well its hole heals. All the methods share those structures, so their agreement doesn't make such a jump a trend in etching. None has been checked against a measurement. RPBE, rev-vdW-DF2 and HSE06 are single points on the r²SCAN+rVV10 structures and lattice, and of those only rev-vdW-DF2 has dispersion. The cell keeps the untreated lattice, so a modified layer can be strained. Energies have no zero-point, thermal or spin–orbit terms, and none is a barrier."], "members": [{"member": "F", "note": "Bonds cut: 3 Ge–Ge. It had 1 of its 1 ligand already.", "r²SCAN+rVV10": 4.97, "RPBE": 3.63, "rev-vdW-DF2": 4.19, "HSE06": 4.78}, {"member": "Cl", "note": "Bonds cut: 3 Ge–Ge. It had 1 of its 1 ligand already.", "r²SCAN+rVV10": 5.08, "RPBE": 3.68, "rev-vdW-DF2": 4.34, "HSE06": 4.83}, {"member": "Br", "note": "Bonds cut: 3 Ge–Ge. It had 1 of its 1 ligand already.", "r²SCAN+rVV10": 5.14, "RPBE": 3.68, "rev-vdW-DF2": 4.39, "HSE06": 4.85}], "agreement": {"margin": 0.03, "all methods": {"on_each_member's_sign": {"agree": 3, "disagree": 0}, "on_each_pair's_order": {"agree": 2, "disagree": 0, "too_close_to_tell": 1}}, "RPBE against r²SCAN+rVV10": {"on_each_member's_sign": {"agree": 3, "disagree": 0}, "on_each_pair's_order": {"agree": 2, "disagree": 0, "too_close_to_tell": 1}, "mean_difference": -1.4, "mean_absolute_difference_as_percent_of_the_mean_size": 27.6, "mean_absolute_difference_in_changes_between_members_as_percent_of_their_mean_size": 70.6}, "rev-vdW-DF2 against r²SCAN+rVV10": {"on_each_member's_sign": {"agree": 3, "disagree": 0}, "on_each_pair's_order": {"agree": 3, "disagree": 0}, "mean_difference": -0.757, "mean_absolute_difference_as_percent_of_the_mean_size": 14.9, "mean_absolute_difference_in_changes_between_members_as_percent_of_their_mean_size": 23.5}, "HSE06 against r²SCAN+rVV10": {"on_each_member's_sign": {"agree": 3, "disagree": 0}, "on_each_pair's_order": {"agree": 2, "disagree": 0, "too_close_to_tell": 1}, "mean_difference": -0.243, "mean_absolute_difference_as_percent_of_the_mean_size": 4.8, "mean_absolute_difference_in_changes_between_members_as_percent_of_their_mean_size": 58.8}}}, {"quantity": "the energy to take off GeX₂(g), in eV", "methods_and_checks": ["r²SCAN+rVV10. Each value is one local removal from the lowest structure that a search found, with ligands from within 5 Å. What stays behind was only relaxed, so a value is an upper bound, and can jump by several eV between members with the atom that was within reach and how well its hole heals. All the methods share those structures, so their agreement doesn't make such a jump a trend in etching. None has been checked against a measurement. RPBE, rev-vdW-DF2 and HSE06 are single points on the r²SCAN+rVV10 structures and lattice, and of those only rev-vdW-DF2 has dispersion. The cell keeps the untreated lattice, so a modified layer can be strained. Energies have no zero-point, thermal or spin–orbit terms, and none is a barrier."], "members": [{"member": "F", "note": "Bonds cut: 2 Ge–F, 3 Ge–Ge and 1 Ge–H. It had none of its 2 ligands, and took 2 from other atoms.", "r²SCAN+rVV10": 3.48, "RPBE": 2.05, "rev-vdW-DF2": 2.51, "HSE06": 3.15}, {"member": "Cl", "note": "Bonds cut: 3 Ge–Ge, 1 Ge–H and 2 Ge–Cl. It had none of its 2 ligands, and took 2 from other atoms. With the rest in its lowest known form it would be 4.16 eV in r²SCAN+rVV10. Its own record lists a doubt.", "r²SCAN+rVV10": 4.43, "RPBE": 2.96, "rev-vdW-DF2": 3.63, "HSE06": 4.07}, {"member": "Br", "note": "Bonds cut: 3 Ge–Ge, 1 Ge–H and 2 Ge–Br. It had none of its 2 ligands, and took 2 from other atoms.", "r²SCAN+rVV10": 4.21, "RPBE": 2.48, "rev-vdW-DF2": 3.26, "HSE06": 3.71}], "agreement": {"margin": 0.03, "all methods": {"on_each_member's_sign": {"agree": 3, "disagree": 0}, "on_each_pair's_order": {"agree": 3, "disagree": 0}}, "RPBE against r²SCAN+rVV10": {"on_each_member's_sign": {"agree": 3, "disagree": 0}, "on_each_pair's_order": {"agree": 3, "disagree": 0}, "mean_difference": -1.54, "mean_absolute_difference_as_percent_of_the_mean_size": 38.2, "mean_absolute_difference_in_changes_between_members_as_percent_of_their_mean_size": 31.6}, "rev-vdW-DF2 against r²SCAN+rVV10": {"on_each_member's_sign": {"agree": 3, "disagree": 0}, "on_each_pair's_order": {"agree": 3, "disagree": 0}, "mean_difference": -0.907, "mean_absolute_difference_as_percent_of_the_mean_size": 22.4, "mean_absolute_difference_in_changes_between_members_as_percent_of_their_mean_size": 17.9}, "HSE06 against r²SCAN+rVV10": {"on_each_member's_sign": {"agree": 3, "disagree": 0}, "on_each_pair's_order": {"agree": 3, "disagree": 0}, "mean_difference": -0.397, "mean_absolute_difference_as_percent_of_the_mean_size": 9.8, "mean_absolute_difference_in_changes_between_members_as_percent_of_their_mean_size": 17.9}}}]}